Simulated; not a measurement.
{"formula": "Cd2GeO4", "space_group": "Pnma", "property": "relaxed structure and ground state", "method": {"name": "PBE", "program": "dft", "in_general": "The crystal is relaxed with density functional theory in a plane-wave PAW code, using PBE, a GGA functional, with spin. DFT starts from a learned potential's guess (PET-MAD or PET-OMat) where that lies near the starting structure, and from the starting structure too where the guess goes far. A few collinear magnetic orders are tried wherever a moment survives, and the relaxation keeps the starting symmetry unless such an order lowers it. All this is at 0 K, for perfectly ordered crystals, without zero-point energy, spin–orbit coupling, a Hubbard U or long-range dispersion forces."}, "structure": {"cell": {"a": 11.386, "b": 6.676, "c": 5.278}, "sites": [["Cd", "4a", 0, 0, 0], ["Cd", "4c", 0.2195, 0.25, 0.4899], ["Ge", "4c", 0.4021, 0.25, 0.933], ["O", "4c", 0.0471, 0.25, 0.7109], ["O", "4c", 0.4029, 0.25, 0.2676], ["O", "8d", 0.1645, 0.5388, 0.2793]], "relaxed_in": "PBE", "starting_structure": "a measured one from the Crystallography Open Database", "before_relaxation": {"space_group": "Pnma", "cell": {"a": 11.12, "b": 6.57, "c": 5.19}, "sites": [["Cd", "4a", 0, 0, 0], ["Cd", "4c", 0.221, 0.25, 0.478], ["Ge", "4c", 0.4, 0.25, 0.93], ["O", "4c", 0.041, 0.25, 0.706], ["O", "4c", 0.4, 0.25, 0.254], ["O", "8d", 0.164, 0.528, 0.276]]}}, "values": {"volume_Å3_per_atom": 14.33, "density_g_per_cm3": 5.98, "formation_energy_eV_per_atom": -1.359, "band_gap_eV": 1.1, "least_direct_gap_eV": 1.1, "magnetic_order": "none"}, "measured": ["Measured at an unlisted temperature: a = 11.120 Å, b = 6.570 Å and c = 5.190 Å (Kristallografiya 17, 217, 1972; COD 1525661). The relaxed volume is 5.8% larger. In the measured cell, the relaxed fractional coordinates put every atom within 0.08 Å of its measured place."], "notes_on_the_results": {"notes": ["Relaxed Cd₂GeO₄: space group Pnma, 28 atoms in the primitive cell, 14.33 Å³ per atom, 5.98 g/cm³", "Neighbours: Cd1 has 6 O (2 at 2.32, 2 at 2.35 and 2 at 2.40 Å) [CdO₆ octahedron, angles 72 to 108°]. Cd2 has 6 O at 2.28 to 2.46 Å [CdO₆ octahedron, angles 70 to 113°]. Ge has 4 O (1 at 1.77, 2 at 1.80 and 1 at 1.82 Å) [GeO₄ tetrahedron, angles 101 to 117°]. O1 has 1 Ge at 1.82 Å and 3 Cd (1 at 2.28 and 2 at 2.32 Å). O2 has 1 Ge at 1.77 Å and 3 Cd (2 at 2.35 and 1 at 2.40 Å). O3 has 1 Ge at 1.80 Å and 3 Cd (1 at 2.31, 1 at 2.40 and 1 at 2.46 Å). The shortest Cd–Ge distance is 3.04 Å and Cd–Cd 3.34 Å.", "Formation energy: −1.359 eV per atom, from hcp Cd (space group P6_3/mmc), Ge (space group Fd-3m) and O₂ molecules.", "Magnetism: no moments survive from a start with parallel spins.", "Band gap (PBE): 1.10 eV, direct, at Γ."]}, "run_times": {"this_calculation": ["The learned potential PET-MAD, first guess at the structure, which DFT may not use (28 atoms): 11 s on 4 vCPUs (AMD EPYC).", "PBE single point, 2 runs (28 atoms): 31 s (24 k-points, spin-polarised) and 33 s (108 k-points) on 4 vCPUs (Intel Xeon).", "PBE relaxation (28 atoms, 24 k-points, 6 steps): 28 s on 4 vCPUs (Intel Xeon).", "PBE single point with band energies (28 atoms, 24 k-points, bands at 52 k-points): 11 s on 16 vCPUs (Intel Xeon).", "PBE single point with band energies (28 atoms, 24 k-points, bands at 20 k-points): 26 s on 4 vCPUs (Intel Xeon).", "Together these used 12 vCPU-minutes."]}}